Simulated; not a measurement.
{"fragment": "SiClF3", "formula": "SiClF3", "face": "TaSi₂(10-12)", "about": "Part of a network of reactions for the thermal atomic layer deposition of TaSi2 on itself. The slab was cut from the crystal at rev-vdW-DF2's lattice (a = 4.800, c = 6.586 Å), and is 7.6 Å thick, with its lowest 52% of atoms held and Si outermost. In rev-vdW-DF2 it had the lowest surface energy of 24 endings of 6 low-index faces that aren't polar, each in its smallest cell, at chemical potentials midway between those of the film's equilibria with its two neighbouring solids. In rev-vdW-DF2's tests of this slab with Cl, CO and an adatom, a finer k-mesh than the energies' moved an energy of adsorption by up to 0.009 eV (0.6%), a wider cell (where the site was the same) by 0.01 eV (0.7%), and more held layers by 0.06 eV (3.8%), where the percentages are of those energies' mean size.", "method": "Plane-wave PAW DFT. rev-vdW-DF2 made the structures and vibrations, from starts that learned potentials proposed, and r²SCAN+rVV10, optB88-vdW and RPBE are single points on those structures. optB88-vdW is close kin to rev-vdW-DF2, so their agreement shows little, and RPBE has no dispersion, so it binds large fragments too weakly. A star marks what is adsorbed. Each fragment is alone in its cell on a clean face, where a film that grows is crowded and rough. Energies are electronic, with no zero-point energy unless they say so. The slab is Ta27Si60, with its lowest 45 atoms held, in a cell of 1.53 nm² by 25 Å, with a dipole correction. Its k-mesh is 2×2 shifted for structures and 3×3 shifted for energies, which are extrapolated from a Gaussian smearing of 0.2 eV. Each energy had a search for lower electronic states. rev-vdW-DF2's also tested for a magnet, and the other methods have spin only where it found one. Free molecules and solids were relaxed in rev-vdW-DF2 too, in cells and meshes of their own, and each method has one cutoff for them and the slab. Atoms count as bonded within 1.22 times the sum of their covalent radii plus 0.1 Å, and hollows of different stacking aren't told apart. Wavenumbers are with the slab held still, so by the reduced mass the stretch of a bond to one of its atoms is too low, by up to about half where that atom is much the lighter.", "search": "The learned potential PET-MAD relaxed 112 starts, which were made by bringing the free molecule down onto the face, so a form that lies behind a barrier isn't among them. It then tried 96 changes to the lowest. Another learned potential relaxed 144 more starts. DFT relaxed 5 of the proposed structures.", "known_errors": ["Against 9 binding energies of H, O and small molecules on Ru, Rh and Ir, derived from measurements, the mean absolute error was 0.33 eV (29% of the mean size) in rev-vdW-DF2, 0.49 (43%) in r²SCAN+rVV10, 0.33 (29%) in optB88-vdW and 0.29 (25%) in RPBE. In rev-vdW-DF2, all of them were too strong. RPBE's error is mostly that of NH₃ and two alkanes, which it binds too weakly or not at all. In rev-vdW-DF2, 7 differences between them of over 0.2 eV (0.61 on average) were 25% off, and 100% had the right sign. So rev-vdW-DF2 missed our pass mark (0.2 eV and 25%, with differences under 50% off and 85% right in sign). Trends between faces are barely tested. No measured case had a halogen, a precursor or a large ligand, or was on Mo or a compound.", "A random 75 early fragments were searched again, about three times as hard and from another seed. In rev-vdW-DF2 that found a state over 0.1 eV lower (3% of a mean formation energy) in 6 of them, by at most 0.8 eV. The larger ones among them had had about 50 to 65 starts on PET-MAD, where later ones have 112."], "adsorption_energy_eV": {"reaction": "SiClF3(g) → SiClF3*", "rev-vdW-DF2": -0.28, "r²SCAN+rVV10": -0.31, "optB88-vdW": -0.37, "RPBE": 0.11, "range": "0.48 eV, 179% of their mean size (0.09 eV without RPBE)", "signs": "differ, but only by RPBE's"}, "formation_energy_eV": {"reaction": "3 HF(g) + SiH4(g) + HCl(g) → SiClF3* + 4 H2(g)", "rev-vdW-DF2": -4.92, "r²SCAN+rVV10": -5.29, "optB88-vdW": -5.19, "RPBE": -4.05, "range": "1.24 eV, 26% of their mean size (0.37 eV without RPBE)", "signs": "agree"}, "desorption": {"about": "Whole, by detailed balance with an ideal gas, assuming that every collision sticks with no barrier, on 15 sites a nm². It may react sooner. The adsorbate's atoms vibrate harmonically on a rigid slab, with imaginary modes and those under 50 cm⁻¹ raised to that, which understates the entropy of what is loosely bound.", "°C": [200, 300, 400], "rev-vdW-DF2_zero_point_change_on_adsorbing_eV": 0.02, "free_energy_of_adsorption_at_10_Pa_eV": {"rev-vdW-DF2": [0.88, 1.11, 1.33], "r²SCAN+rVV10": [0.85, 1.08, 1.3], "optB88-vdW": [0.79, 1.02, 1.24]}, "log10_rate_constant_per_s": {"rev-vdW-DF2": [13.3, 13.6, 13.8], "r²SCAN+rVV10": [12.9, 13.3, 13.5], "optB88-vdW": [12.3, 12.8, 13.1], "range": [1.0, 0.8, 0.7]}, "unbound_at_this_structure_or_too_weakly_bound_for_a_rate_in": ["RPBE"]}, "in_rev-vdW-DF2": {"bonded": "no bond to the slab", "bonds_to_the_slab_Å": "none, and the nearest contact is 3.42 Å", "own_bonds_Å": {"F1–Si2": 1.58, "Si2–F3": 1.58, "Si2–F4": 1.58, "Si2–Cl5": 2.01}, "bader_charge_e": -0.05, "bader_charges_e": {"F1": -0.85, "Si2": 3.22, "F3": -0.83, "F4": -0.85, "Cl5": -0.74}, "work_function_eV": {"clean": 4.94, "with_it": 4.92}, "largest_move_of_a_slab_atom_Å": 0.01, "wavenumbers_cm-1": "11 13 21 32 35 36 208 209 321 327 329 562 831 948 960", "poses_and_their_eV_above_it_on_the_structures_mesh": [["no bond to the slab", 0.0], ["no bond to the slab", 0.04], ["no bond to the slab", 0.06]], "structure_Å": "F1 0.00 0.00 2.61; Si2 -0.54 -1.32 3.29; F3 -0.77 -1.03 4.83; F4 -1.93 -1.68 2.64; Cl5 0.77 -2.83 3.05"}, "run_times": ["a search for a fragment's poses with the learned potential PET-MAD (92 atoms): 559 s on 16 vCPUs (AMD EPYC).", "relaxations with a learned potential, and not DFT (92 atoms): 20 s on one shared H100.", "rev-vdW-DF2 relaxation of a slab, 6 runs (87 to 92 atoms): 36 to 618 s each on 16 vCPUs (AMD EPYC).", "rev-vdW-DF2 single point on a slab, with a search for lower electronic states, 3 runs (87 to 92 atoms): 24 to 513 s each on 16 vCPUs (AMD EPYC).", "r²SCAN+rVV10 single point on a slab, with a search for lower electronic states, 2 runs (87 to 92 atoms): 135 to 313 s each on 16 vCPUs (AMD EPYC).", "optB88-vdW single point on a slab, with a search for lower electronic states, 2 runs (87 to 92 atoms): 43 to 91 s each on 16 vCPUs (AMD EPYC).", "RPBE single point on a slab, with a search for lower electronic states, 2 runs (87 to 92 atoms): 48 to 74 s each on 16 vCPUs (AMD EPYC).", "rev-vdW-DF2 force constants of an adsorbate by finite differences in the DFT code (92 atoms): 806 s on 16 vCPUs (AMD EPYC)."]}